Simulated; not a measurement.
{"formula": "Sc11Ir4", "space_group": "Fm-3m", "property": "relaxed structure and formation energy", "method": {"name": "r²SCAN", "program": "dft", "known_error": "On alloys and other crystals with few anions or none in our tests, it missed measured formation enthalpies by 0.05 eV per atom and volumes by 1.5% on average. Its competing phases and elements may have used one too. Put on one zero, their energies agreed within 0.13 meV per atom in nine of ten, but about one magnetic run in fifty ended in another state."}, "notes": ["A learned potential took the relaxation's first steps, and DFT finished it. No distortion of lower symmetry was looked for, except any that an order of spins or orbitals brings, so the crystal may be unstable against one.", "The values with spin–orbit coupling rest on a further run, with no atom moved. All the others leave it out.", "The hull is built from a list of measured and predicted phases of these elements, in the same method. Most of those were relaxed by a learned potential and then loosely by DFT, which in a few left the potential's cell as it was.", "In our tests the cohesive energies of 22 transition metals missed by 0.4 eV per atom on average, and a compound carries its elements' errors in proportion.", "The states at the Fermi level are averaged over about 0.1 eV.", "A label such as Sc1 counts that element's sites, in the structure's order.", "The formation energy is relative to hcp Sc (ferromagnetic in r²SCAN, unlike the real metal; the moments lower it by about 40 meV per atom) and fcc Ir.", "Our list of phases has no other structure of this formula, so none was compared."], "values": {"formation_energy_eV_per_atom": -0.746, "energy_above_hull_meV_per_atom": 0, "cohesive_energy_eV_per_atom": 5.6, "band_gap_eV": 0.0, "states_at_fermi_level_per_eV_per_atom": 0.85, "unenhanced_sommerfeld_coefficient_mJ_per_K2_per_mol_of_atoms": 2.01, "density_g_per_cm3": 7.05, "volume_Å3_per_atom": 19.83, "magnetic_order": "none", "formation_energy_with_spin_orbit_eV_per_atom": -0.745, "band_gap_with_spin_orbit_eV": 0.0, "states_at_fermi_level_with_spin_orbit_per_eV_per_atom": 0.8, "dimensions_of_bonding": 3, "is_polar": false, "nearest_neighbours_Å": {"Sc–Ir": 2.64}, "neighbours": {"Sc1": "5 Ir (1 at 2.64 and 4 at 3.41 Å) and 8 Sc (4 at 3.01 and 4 at 3.32 Å)", "Sc2": "3 Ir at 2.73 Å and 9 Sc (3 at 3.01, 3 at 3.11 and 3 at 3.53 Å)", "Sc3": "4 Ir (1 at 2.71 and 3 at 2.95 Å) and 9 Sc (3 at 3.11, 3 at 3.13 and 3 at 3.32 Å)", "Ir1": "6 Sc at 2.64 Å [octahedron]", "Ir2": "8 Sc at 2.71 Å [cube]", "Ir3": "12 Sc (4 at 2.73, 4 at 2.95 and 4 at 3.41 Å) [distorted icosahedron]"}, "lowest_mixture_of_other_formulas": [{"formula": "Sc3Ir", "space_group": "Pnma", "share_of_atoms": 0.533, "formation_energy_eV_per_atom": -0.664, "structure_is_by_analogy": true}, {"formula": "Sc5Ir2", "space_group": "C2/c", "share_of_atoms": 0.467, "formation_energy_eV_per_atom": -0.74, "structure_is_by_analogy": true}], "energy_above_that_mixture_meV_per_atom": -47}, "measured": ["Measured at an unlisted temperature: a = 13.350 Å (Acta Crystallographica B 36, 7, 1980; COD 2106087). The relaxed volume is the same. In the measured cell, the relaxed fractional coordinates put every atom within 0.03 Å of its measured place.", "Measured: volume 19.83 Å³/atom (diffraction)."], "structure": {"cell": {"a": 13.35}, "sites": [["Sc", "24e", 0.1978, 0, 0], ["Sc", "32f", 0.1566, 0.1566, 0.1566], ["Sc", "32f", 0.3827, 0.3827, 0.3827], ["Ir", "4a", 0, 0, 0], ["Ir", "4b", 0.5, 0.5, 0.5], ["Ir", "24d", 0, 0.25, 0.25]], "relaxed_in": "r²SCAN", "before_relaxation": {"source": "a measured one from the Crystallography Open Database", "space_group": "Fm-3m", "cell": {"a": 13.35}, "sites": [["Sc", "24e", 0.1995, 0, 0], ["Sc", "32f", 0.1567, 0.1567, 0.1567], ["Sc", "32f", 0.3833, 0.3833, 0.3833], ["Ir", "4a", 0, 0, 0], ["Ir", "4b", 0.5, 0.5, 0.5], ["Ir", "24d", 0, 0.25, 0.25]]}}, "notes_on_the_results": {"notes": ["The relaxed crystal is itself among the listed phases, one from the Materials Project, and the Materials Project or the COD lists a sample in its space group.", "Weak moments appear on a coarse mesh of k-points, but not on the finest."]}, "run_times": {"relaxation_and_ground_state": ["The learned potential PET-MAD, first guess at the structure, which DFT may not use (30 atoms): 11 s on 4 vCPUs (AMD EPYC).", "r²SCAN single point, 2 runs (30 atoms): 17 s (4×4×4 k-mesh, light settings) and 41 s (16 k-points, spin-polarised) on 4 vCPUs (AMD EPYC).", "r²SCAN single point, 11 runs: from 15 s (30 atoms, 6×6×6 k-mesh) to 3.9 min (60 atoms, 32 k-points, spin-polarised, light settings) on 16 vCPUs (AMD EPYC), summing to 9.1 min.", "r²SCAN relaxation (30 atoms, 4×4×4 k-mesh, spin-polarised, 5 steps): 37 s on 16 vCPUs (AMD EPYC).", "r²SCAN single point with band energies (30 atoms, 5×5×5 k-mesh, bands at 32 k-points): 23 s on 16 vCPUs (AMD EPYC).", "r²SCAN single point with density of states (30 atoms, 3×3×3 k-mesh, 6×6×6 k-mesh for the density of states): 12 s on 16 vCPUs (AMD EPYC).", "r²SCAN+SOC single point with density of states (30 atoms, 3×3×3 k-mesh, 6×6×6 k-mesh for the density of states): 37 s on 16 vCPUs (AMD EPYC).", "Together these used 3.0 vCPU-hours."]}}